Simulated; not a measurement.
{"formula": "KCa3(CO3)4", "space_group": "R32", "property": "band gap", "method": {"name": "HSE06, without phonons or spin–orbit coupling", "program": "dft", "known_error": "In our tests HSE06 and r²SCAN disagreed on which magnets are half-metals, as on Co₂MnSi and Co₂FeSi, and we have no test of one spin's gap against measurement."}, "notes": ["HSE06 exaggerates a metal's splitting of the spins, and can make a half-metal of one that really has no such gap, or no moments.", "The calculation keeps the crystal's symmetry, so it could miss a gap that needs orbitals or charges to order, or atoms to pair.", "The remaining notes are on the crystal's structure and ground state.", "Without a U, r²SCAN can turn an insulating oxide or halide with moments into a metal.", "r²SCAN can give a metal moments that are too large, or that the real one lacks, and can choose the wrong order."], "caution": "The crystal's structure or ground state is in some doubt; see the notes after the results.", "values": {"band_gap_eV": 0.0, "gap_of_one_spin_eV": 7.0}, "structure": {"cell": {"a": 10.227, "c": 8.96}, "sites": [["K", "3a", 0, 0, 0], ["Ca", "9d", 0.5383, 0, 0], ["C", "3b", 0, 0, 0.5], ["C", "9e", 0.464, 0, 0.5], ["O", "9e", 0.5903, 0, 0.5], ["O", "9e", 0.8743, 0, 0.5], ["O", "18f", 0.0082, 0.2108, 0.8085]], "relaxed_in": "r²SCAN", "starting_structure": "a calculated one from the Alexandria database"}, "ground_state": {"method": "r²SCAN", "program": "dft", "energy_above_hull_meV_per_atom": 44, "band_gap_eV": 0.0, "magnetic_order": "ferromagnetic", "kind_of_order_is_decided_in_this_method": false}, "notes_on_the_results": {"notes": ["It is a half-metal in HSE06: the majority spin has a gap of 7.00 eV, with the Fermi level about 0.4 eV above the gap's lower edge.", "In r²SCAN it is a half-metal too.", "The remaining notes are on the crystal's structure and ground state.", "The magnetic order is undecided, since a rougher run with opposed spins, which are slight within the atomic spheres, ended near or below parallel spins and wasn't followed up.", "The ground state's Fermi level lies less than 0.1 eV below a gap of about 5.6 eV, with 1 hole between them for every 20 atoms. A functional without exact exchange, or a high symmetry, can spread out a carrier that the real crystal traps."]}, "run_times": {"this_property": ["HSE06 single point with band energies (20 atoms, 4×4×4 k-mesh, bands at 5 k-points, spin-polarised): 93 s on 16 vCPUs (Intel Xeon)."]}}